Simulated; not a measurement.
{"formula": "Ba2AuGa", "space_group": "P2_1/m", "property": "orbital make-up of the electronic states", "method": {"name": "r²SCAN, with Löwdin's projections of the states", "program": "our DFT code", "known_error": "In our tests on 61 crystals, our DFT code and VASP agreed within 0.05 eV on a centre and 1 point on a share nine times in ten, but another choice of orbitals often changes a share by 10 to 60% of itself, and typically moves a centre by 0.1 eV, or by 0.3 for an early metal's d and 0.7 for a metal's p."}, "notes": ["Our DFT code projects the states on free atoms' orbitals, made orthogonal by Löwdin's method, and our own script averages over energy, so counts and shares are approximate.", "A shell's centre is the mean energy of the middle 80% of its filled states, over all its element's atoms, and its marks are the means around their 10% and 90% points. Its count includes its share of the bonds, so a formally empty shell has one too.", "Energies are from the Fermi level, and states are counted down to −12 eV, or −17 for Ba 5p, Ga 4s and Ga 4p. A shell may have gaps between its marks, so its centre is a mean and needn't be a level. Weight in a distant band can pull a mark far out, and the centre too.", "Densities of states are of both spins, and are converged to about 5%, except beside narrow peaks and in dips. Those at the Fermi level are averaged over about 0.1 eV, so beside a steep edge they take in its tail.", "The rest of the states lies in shells that aren't named, such as most elements' outer s, or in no orbital, as between the atoms. Most metals' empty p shells aren't projected on, so their neighbours' counts and shares take in part of that weight.", "The empty d shell of Ba is projected on for the shares, and not for the counts.", "The d shell of Ba is wide enough to take in part of the neighbours' states, so its weight at the Fermi level can be too high.", "These states are calculated without spin–orbit coupling, which would split Au 5d and Ba 5p."], "structure": {"cell": {"a": 6.195, "b": 4.8, "c": 9.462, "beta": 102.16}, "sites": [["Ba", "2e", 0.2201, 0.25, 0.4224], ["Ba", "2e", 0.7207, 0.25, 0.9328], ["Au", "2e", 0.6721, 0.25, 0.2769], ["Ga", "2e", 0.1803, 0.25, 0.7703]], "relaxed_in": "r²SCAN", "starting_structure": "a calculated one from the Alexandria database"}, "values": {"filled_shells": {"Ba 5p": {"electrons_per_atom": 6.0, "centre_eV": -14.29, "lower_mark_eV": -14.6, "upper_mark_eV": -14.1}, "Au 5d": {"electrons_per_atom": 9.7, "centre_eV": -4.68, "lower_mark_eV": -5.1, "upper_mark_eV": -4.3}, "Ga 4s": {"electrons_per_atom": 1.6, "centre_eV": -5.82, "lower_mark_eV": -7.2, "upper_mark_eV": -2.5}, "Ga 4p": {"electrons_per_atom": 3.2, "centre_eV": -1.44, "lower_mark_eV": -5.9, "upper_mark_eV": -0.3}}, "states_at_the_fermi_level_per_eV_per_atom": 0.46, "mean_states_per_eV_per_atom_in_ranges_from_the_fermi_level": {"−1.5 to 0 eV": 0.64, "−0.3 to 0 eV": 0.64, "0 to 0.3 eV": 0.67, "0 to 1.5 eV": 0.92}, "shares_at_the_fermi_level_percent": {"Ba 5d": 58, "Ga 4p": 26, "Au 5d": 2, "Ga 4s": 1, "the rest": 12}, "states_at_the_fermi_level_per_eV_per_atom_of_its_element": {"Ba 5d": 0.54, "Au 5d": 0.046, "Ga 4s": 0.021, "Ga 4p": 0.49}}, "ground_state": {"method": "r²SCAN", "program": "our DFT code", "energy_above_hull_meV_per_atom": 43, "magnetic_order": "none"}, "notes_on_the_results": {"notes": ["Within 1.5 eV of the Fermi level the density of states, per eV and atom and averaged over about 0.1 eV, is highest (1.38) at +1.25 eV. Within 1.5 eV of the Fermi level it is lowest (0.23) at the lower end of that range."]}, "run_times": {"this_property": ["Our DFT code, r²SCAN single point with density of states, 2 runs (8 atoms, 192 k-points, 1,078-point k-mesh for the density of states): 30 to 34 s each on 16 vCPUs (AMD EPYC).", "Of these, the runs added for the analysis of the shells (methods run: r²SCAN) used 8.0 vCPU-minutes.", "Of these, the runs added for the analysis of the Fermi level (methods run: r²SCAN) used 9.1 vCPU-minutes.", "A calculation may also rest on runs that weren't added for it."]}}